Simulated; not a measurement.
{"formula": "HoRh", "space_group": "Pm-3m", "property": "relaxed structure and ground state", "method": {"name": "r²SCAN", "program": "our DFT code", "in_general": "The crystal is relaxed with density functional theory in our DFT code, a plane-wave PAW code, using r²SCAN, a meta-GGA functional, with spin. DFT starts from a learned potential's guess (PET-MAD or PET-OMat) where that lies near the starting structure, and from the starting structure too where the guess goes far. A few collinear magnetic orders are tried wherever a moment survives, and the relaxation keeps the starting symmetry unless such an order lowers it. All this is at 0 K, for perfectly ordered crystals, without zero-point energy, spin–orbit coupling, a Hubbard U or long-range dispersion forces.", "caveats": ["Holding 4f in the core leaves false steps in formation energy. Beyond La's own error against measurement, our sesquioxides in plain r²SCAN are bound too weakly by 0.4 eV for each Pr, 0.25 for Nd and 0.1 for Sm, and too strongly by up to 0.1 for Tb to Er and 0.2 for Tm.", "The steps are smaller in alloys. The energy above competing phases mostly cancels these steps. A frozen 4f shell overstates the lanthanides' contraction. In our r²SCAN tests against measured cells, insulators' volumes were typically 2% too large with Pr or Nd and 1 to 2% too small with Dy to Tm, against 0.5% too large with Y, La or Lu.", "Our PAW files hold the 4f electrons of Ho in the core, as those of a trivalent ion, so its 4f moments and levels are left out unless a method treats that shell by name."]}, "notes": ["Ho is calculated as trivalent, with its 4f electrons held in the core, so their moment and levels are left out. Its PAW file is pslibrary's, regenerated by Quantum ESPRESSO 7.5's atomic code with an added f projector that was set by agreement with VASP.", "Holding 4f in the core leaves false steps in formation energy. Beyond La's own error against measurement, our sesquioxides in plain r²SCAN are bound too weakly by 0.4 eV for each Pr, 0.25 for Nd and 0.1 for Sm, and too strongly by up to 0.1 for Tb to Er and 0.2 for Tm. Gd's and Lu's, with 4f in the valence, are 0.15 and 0.2 too weak on that scale. The steps are smaller in alloys. The energy above competing phases mostly cancels these steps. A frozen 4f shell overstates the lanthanides' contraction. In our r²SCAN tests against measured cells, insulators' volumes were typically 2% too large with Pr or Nd and 1 to 2% too small with Dy to Tm, against 0.5% too large with Y, La or Lu."], "values": {"volume_Å3_per_atom": 19.31, "density_g_per_cm3": 11.51, "band_gap_eV": 0.0, "magnetic_order_without_4f_moments": "none"}, "structure": {"cell": {"a": 3.38}, "sites": [["Ho", "1a", 0, 0, 0], ["Rh", "1b", 0.5, 0.5, 0.5]], "relaxed_in": "r²SCAN", "starting_structure": "a measured one from the Crystallography Open Database", "before_relaxation": {"space_group": "Pm-3m", "cell": {"a": 3.377}, "sites": [["Ho", "1a", 0, 0, 0], ["Rh", "1b", 0.5, 0.5, 0.5]]}}, "measured": ["Measured at an unlisted temperature: a = 3.377 Å (Chamard-Bois et al., Solid State Communications 10, 685, 1972; COD 1523385). The relaxed volume is 0.3% larger."], "notes_on_the_results": {"notes": ["Relaxed HoRh: space group Pm-3m, 2 atoms in the primitive cell, 19.31 Å³ per atom, 11.51 g/cm³", "Neighbours: Ho has 8 Rh at 2.93 Å and 6 Ho at 3.38 Å. Rh has 8 Ho at 2.93 Å and 6 Rh at 3.38 Å.", "Formation energy: −0.983 eV per atom, from hcp Ho (space group P6_3/mmc) and fcc Rh (space group Fm-3m).", "Magnetism: no moments. No lower state came from starting with parallel spins. The first, coarse run had moments, which died in the relaxation. Ho's 4f moment is left out, since its 4f electrons are held in the core.", "Band gap (r²SCAN): none, so it is a metal. The density of states at the Fermi level, averaged over about 0.1 eV, is 0.41 per eV per atom."]}, "run_times": {"this_calculation": ["Our DFT code, r²SCAN single point, 4 runs (2 atoms): from 1 s (1,372 k-points, light settings) to 7 s (1,372 k-points, spin-polarised, light settings) on 4 vCPUs, summing to 14 s.", "Our DFT code, r²SCAN relaxation, 3 runs (2 atoms): from 10 s (5,488 k-points, 4 steps) to 40 s (2,916 k-points, spin-polarised, 5 steps) on 4 vCPUs, summing to 74 s.", "Our DFT code, r²SCAN single point with band energies (2 atoms, 1,024 k-points, bands at 190 k-points): 2 s on 4 vCPUs (AMD EPYC).", "Together these used 6.0 vCPU-minutes."]}}